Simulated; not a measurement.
{"formula": "CH4O7P2Pu", "space_group": "P-1", "property": "electric field gradients and quadrupole couplings", "method": {"name": "r²SCAN+rVV10", "program": "dft", "known_error": "In our tests on 74 crystals, none a known magnet or with a U, 83 quadrupole couplings lay typically 10% from the measured ones, but small ones can be far off, and in four salts with nearly degenerate d orbitals Fe's Mössbauer splittings were mostly 1.6 to 3 times too large."}, "notes": ["The gradients are for atoms at rest. Vzz is the tensor's principal value of largest size. A coupling is the size of eQVzz/h, for the isotope's tabulated quadrupole moment Q (Stone, IAEA, INDC(NDS)-0833, 2021). A site's number counts its element's sites in the structure's order.", "Spin–orbit coupling is left out, which can move the gradients at and beside Pu. In our tests it moved some heavy elements' by next to nothing, and Bi's in Bi₂Se₃ by over half.", "The gradients are those of the magnetic state, whose order, uneven filling of the orbitals or slight distortion can give a site a gradient or an asymmetry that the structure's symmetry forbids. Where it makes a site's atoms differ, the largest is given. An NQR line leaves out the hyperfine field of that order, which would split it.", "Our tests had no ²H. Where water or a CH₃, NH₃ or NH₄ group turns, a measured coupling is an average, and can be far smaller.", "The remaining notes are on the crystal's structure and ground state.", "A partly filled 5f shell has several states in r²SCAN, and a calculation can end in one that is up to 0.1 eV per atom above the lowest, with another gap and another ranking of the magnetic orders.", "r²SCAN puts the filled 5f levels of plutonium too high and the empty ones too low, so the real gap may be much wider than r²SCAN's, as it was by 1.5 to 2 eV in our tests of three dioxides.", "r²SCAN+rVV10 can choose the wrong magnetic order, or give one to a crystal that really has none."], "caution": "Some of these results are doubtful; see the notes after them.", "structure": {"cell": {"a": 8.608, "b": 8.655, "c": 9.533, "alpha": 70.78, "beta": 73.02, "gamma": 82.67}, "sites": [["Pu", "2i", 0.1752, 0.4336, 0.2176], ["Pu", "2i", 0.3041, 0.0395, 0.7884], ["H", "2i", 0.0139, 0.8146, 0.8954], ["H", "2i", 0.0623, 0.8002, 0.0482], ["H", "2i", 0.1744, 0.9227, 0.459], ["H", "2i", 0.2957, 0.7779, 0.3767], ["H", "2i", 0.3056, 0.5623, 0.5626], ["H", "2i", 0.3544, 0.7557, 0.0908], ["H", "2i", 0.4673, 0.4489, 0.6311], ["H", "2i", 0.4939, 0.6166, 0.0769], ["C", "2i", 0.1984, 0.8712, 0.3637], ["C", "2i", 0.3749, 0.5447, 0.6467], ["P", "2i", 0.0223, 0.7717, 0.3752], ["P", "2i", 0.235, 0.4567, 0.8307], ["P", "2i", 0.2753, 0.0272, 0.1846], ["P", "2i", 0.4789, 0.7287, 0.6065], ["O", "2i", 0.0296, 0.3414, 0.4596], ["O", "2i", 0.0689, 0.5427, 0.8323], ["O", "2i", 0.0719, 0.6747, 0.2593], ["O", "2i", 0.096, 0.8397, 0.936], ["O", "2i", 0.1069, 0.0968, 0.665], ["O", "2i", 0.17, 0.1836, 0.1887], ["O", "2i", 0.2308, 0.2758, 0.8427], ["O", "2i", 0.2638, 0.964, 0.0562], ["O", "2i", 0.3003, 0.4745, 0.9582], ["O", "2i", 0.3563, 0.8516, 0.6638], ["O", "2i", 0.3831, 0.3192, 0.3146], ["O", "2i", 0.3845, 0.6406, 0.1349], ["O", "2i", 0.4515, 0.2097, 0.569], ["O", "2i", 0.4525, 0.0514, 0.1723]], "relaxed_in": "r²SCAN+rVV10", "starting_structure": "a measured one from the Crystallography Open Database"}, "values": {"sites": {"Pu1": {"Vzz_1e21_V_per_m2": null}, "Pu2": {"Vzz_1e21_V_per_m2": null}, "H1": {"Vzz_1e21_V_per_m2": 3.7, "asymmetry": 0.13, "isotope": "2H", "quadrupole_coupling_size_MHz": 0.255, "highest_NQR_line_MHz": 0.2}, "H2": {"Vzz_1e21_V_per_m2": 3.74, "asymmetry": 0.1, "isotope": "2H", "quadrupole_coupling_size_MHz": 0.259, "highest_NQR_line_MHz": 0.201}, "H3": {"Vzz_1e21_V_per_m2": 2.67, "asymmetry": 0.01, "isotope": "2H", "quadrupole_coupling_size_MHz": 0.184, "highest_NQR_line_MHz": 0.139}, "H4": {"Vzz_1e21_V_per_m2": 2.79, "asymmetry": 0.02, "isotope": "2H", "quadrupole_coupling_size_MHz": 0.193, "highest_NQR_line_MHz": 0.146}, "H5": {"Vzz_1e21_V_per_m2": 2.76, "asymmetry": 0.03, "isotope": "2H", "quadrupole_coupling_size_MHz": 0.191, "highest_NQR_line_MHz": 0.144}, "H6": {"Vzz_1e21_V_per_m2": 3.48, "asymmetry": 0.1, "isotope": "2H", "quadrupole_coupling_size_MHz": 0.24, "highest_NQR_line_MHz": 0.186}, "H7": {"Vzz_1e21_V_per_m2": 2.78, "asymmetry": 0.03, "isotope": "2H", "quadrupole_coupling_size_MHz": 0.192, "highest_NQR_line_MHz": 0.146}, "H8": {"Vzz_1e21_V_per_m2": 3.52, "asymmetry": 0.1, "isotope": "2H", "quadrupole_coupling_size_MHz": 0.243, "highest_NQR_line_MHz": 0.189}, "C1": {"Vzz_1e21_V_per_m2": 0.26, "asymmetry": 0.55}, "C2": {"Vzz_1e21_V_per_m2": -0.46, "asymmetry": 0.19}, "P1": {"Vzz_1e21_V_per_m2": -1.46, "asymmetry": 0.38}, "P2": {"Vzz_1e21_V_per_m2": -1.44, "asymmetry": 0.57}, "P3": {"Vzz_1e21_V_per_m2": -1.48, "asymmetry": 0.31}, "P4": {"Vzz_1e21_V_per_m2": -1.07, "asymmetry": 0.94}, "O1": {"Vzz_1e21_V_per_m2": 9.04, "asymmetry": 0.07, "Vzz_axis": "towards a neighbouring P", "isotope": "17O", "quadrupole_coupling_size_MHz": 5.59, "highest_NQR_line_MHz": 1.68}, "O2": {"Vzz_1e21_V_per_m2": 8.58, "asymmetry": 0.05, "Vzz_axis": "towards a neighbouring P", "isotope": "17O", "quadrupole_coupling_size_MHz": 5.31, "highest_NQR_line_MHz": 1.59}, "O3": {"Vzz_1e21_V_per_m2": 8.77, "asymmetry": 0.41, "Vzz_axis": "towards a neighbouring P", "isotope": "17O", "quadrupole_coupling_size_MHz": 5.43, "highest_NQR_line_MHz": 1.58}, "O4": {"Vzz_1e21_V_per_m2": -14.6, "asymmetry": 0.69, "Vzz_axis": "at 88° to the line to its nearest atom, an H", "isotope": "17O", "quadrupole_coupling_size_MHz": 9.06, "highest_NQR_line_MHz": 2.53}, "O5": {"Vzz_1e21_V_per_m2": 8.5, "asymmetry": 0.14, "Vzz_axis": "towards a neighbouring P", "isotope": "17O", "quadrupole_coupling_size_MHz": 5.26, "highest_NQR_line_MHz": 1.57}, "O6": {"Vzz_1e21_V_per_m2": 8.51, "asymmetry": 0.34, "Vzz_axis": "towards a neighbouring P", "isotope": "17O", "quadrupole_coupling_size_MHz": 5.27, "highest_NQR_line_MHz": 1.55}, "O7": {"Vzz_1e21_V_per_m2": 8.64, "asymmetry": 0.18, "Vzz_axis": "towards a neighbouring P", "isotope": "17O", "quadrupole_coupling_size_MHz": 5.35, "highest_NQR_line_MHz": 1.6}, "O8": {"Vzz_1e21_V_per_m2": 8.64, "asymmetry": 0.32, "Vzz_axis": "towards a neighbouring P", "isotope": "17O", "quadrupole_coupling_size_MHz": 5.35, "highest_NQR_line_MHz": 1.58}, "O9": {"Vzz_1e21_V_per_m2": 8.41, "asymmetry": 0.41, "Vzz_axis": "towards a neighbouring P", "isotope": "17O", "quadrupole_coupling_size_MHz": 5.21, "highest_NQR_line_MHz": 1.51}, "O10": {"Vzz_1e21_V_per_m2": 8.77, "asymmetry": 0.03, "Vzz_axis": "towards a neighbouring P", "isotope": "17O", "quadrupole_coupling_size_MHz": 5.43, "highest_NQR_line_MHz": 1.63}, "O11": {"Vzz_1e21_V_per_m2": 8.54, "asymmetry": 0.05, "Vzz_axis": "towards a neighbouring P", "isotope": "17O", "quadrupole_coupling_size_MHz": 5.29, "highest_NQR_line_MHz": 1.59}, "O12": {"Vzz_1e21_V_per_m2": -13.1, "asymmetry": 0.77, "Vzz_axis": "at 86° to the line to its nearest atom, an H", "isotope": "17O", "quadrupole_coupling_size_MHz": 8.13, "highest_NQR_line_MHz": 2.23}, "O13": {"Vzz_1e21_V_per_m2": 8.95, "asymmetry": 0.22, "Vzz_axis": "towards a neighbouring P", "isotope": "17O", "quadrupole_coupling_size_MHz": 5.54, "highest_NQR_line_MHz": 1.65}, "O14": {"Vzz_1e21_V_per_m2": 8.37, "asymmetry": 0.21, "Vzz_axis": "along a (towards a neighbouring P)", "isotope": "17O", "quadrupole_coupling_size_MHz": 5.18, "highest_NQR_line_MHz": 1.54}}}, "ground_state": {"method": "r²SCAN+rVV10", "program": "dft", "energy_above_hull_meV_per_atom": 67, "magnetic_order": "ferromagnetic", "kind_of_order_is_decided_in_this_method": false}, "notes_on_the_results": {"notes": ["In 10²¹ V/m², Vzz comes out as −26.5 (asymmetry 0.45) at Pu1 and −23.9 (asymmetry 0.39) at Pu2. That isn't given as a value, since the f shell may be partly filled, and this calculation can't be relied on for which of its orbitals are filled.", "By Löwdin's projections, O1's p orbital along the axis of Vzz holds 1.52 electrons, and the two across it 1.76 each on average; O12's p orbital along the axis of Vzz holds 1.90 electrons, and the two across it 1.56 each on average; O4's p orbital along the axis of Vzz holds 1.91 electrons, and the two across it 1.54 each on average. These counts move charge from anions to cations, so they compare only between sites with like neighbours, and to about 0.03 electron. They can explain a change of tens of percent in a gradient, but no smaller one.", "Where the asymmetry is near 1, Vzz's sign and axis say little.", "The remaining notes are on the crystal's structure and ground state.", "One or more listed phases that could matter here are left out of all this, since they fall under Schedule 2B of the Chemical Weapons Convention, which covers precursors. So the energy above the hull may be too low.", "The ground state's moments on plutonium are the spins alone, without the orbital moments that spin–orbit coupling brings. The real moments on plutonium, and their order, may be quite different, or they may vanish.", "The magnetic order is undecided, since the lowest states are too close to rank with confidence.", "The gap depends on the order: in r²SCAN+rVV10 and on the same k-points, another state, with opposed spins and no net moment, has a gap that is 0.07 eV wider."]}, "run_times": {"this_property": ["r²SCAN+rVV10 single point with electric field gradients (60 atoms, 96 k-points, spin-polarised): 9.1 min on 16 vCPUs (AMD EPYC).", "r²SCAN+rVV10 single point (60 atoms, 96 k-points, spin-polarised): 7.5 min on 16 vCPUs (AMD EPYC).", "Together these used 4.4 vCPU-hours."]}}